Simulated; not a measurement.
{"series": "the step H in the O vacancy + H on a nearby anion → the vacancy + H₂, in a cell of charge +2, at the O vacancy of amorphous HfO₂ in a stack of amorphous HfO₂ on amorphous InGa₃Zn₂O₈, by its depth at interface 1, amorphous InGa₃Zn₂O₈ under amorphous HfO₂", "what_changes": "its depth, and with it the local bonds and strain, which differ from site to site", "about": "These values are gathered from the members' own records, and the series may have further members that aren't given here. A pair of members is compared in the methods that have both. The methods disagree on it if two put it in opposite orders, each by more than any stated margin, and it's otherwise too close to tell if one is within that margin. Signs are counted likewise. A percentage is null where the mean size is within the margin. Agreement between methods doesn't show that they're right.", "quantities": [{"quantity": "the barrier from the start, in eV", "methods_and_checks": ["Plane-wave PAW DFT, with waves that fade out about a cutoff of 510 eV and end at 561, the one k-point (¼, ¼, ¼) and 0.01 eV of Gaussian smearing. A learned potential proposed each route, and r²SCAN and HSE06 each relaxed its ends and its elastic band, unless a member's note says otherwise. The other hybrids are single points on HSE06's path, and the other functionals on r²SCAN's. Each member has its own lowest route, so the partner atoms can differ, as well as what the series changes. A route has a start and an end. Each is this route's own local minimum, with the reactants or the products side by side, and their lowest form can lie well under it. Against 10 measured activation energies of H₂'s reaction with dangling bonds and of the H's loss, with zero-point terms, HSE06 was 0.35 eV off on average (16% of their size). That missed our marks, but beat predicting no change between like cases. The others' mean misses were: HISS 0.36 eV (17%), r²SCAN 0.39 eV (18%). At the Si and Ge of a channel, its barriers counted from H₂ in the gas were on average 0.33 eV too low (21%), and its energies to free an H atom 0.48 eV too high (18%). Some of the measured barriers count from H₂ dissolved in the oxide, which could move that first error by 0.1 eV (6%) either way. Those are all in Si, SiGe, SiC or SiO₂, and no other material's, passivant's or step's energy was checked."], "members": [{"member": "at a depth of 0.2 Å (O113, which was bonded to two Hf and one In)", "note": "In HSE06 the program warned that an end may lie above its minimum, which would make the barrier from it too low. In r²SCAN another route's start, with the reactants placed otherwise, lies 0.61 eV under this one's, so the barrier from there is that much higher. In r²SCAN another route's end, with the products placed otherwise, lies 0.23 eV under this one's, so the barrier from there is that much higher. The two paths differ in whether Zn51–O95 and Zn58–O63 change, so some of the functionals' spread may come from that.", "HSE06": 0.35, "HISS": 0.36, "r²SCAN": 0.29}, {"member": "at a depth of 1.0 Å (O210, which was bonded to three Hf)", "note": "In HSE06 and r²SCAN the end's H₂ is stretched, so it is bound to the site and not free. In HSE06 the end lies under 0.03 eV below the top, and so is hardly a minimum. In r²SCAN another route's start, with the reactants placed otherwise, lies 0.10 eV under this one's, so the barrier from there is that much higher. The two paths differ in whether O97–Hf178 changes, so some of the functionals' spread may come from that.", "HSE06": 0.61, "HISS": 0.74, "r²SCAN": 0.47}, {"member": "at a depth of 2.0 Å (O193, which was bonded to three Hf and one Zn)", "HSE06": 0.84, "HISS": 0.9, "r²SCAN": 0.71}, {"member": "at a depth of 5.8 Å (O221, which was bonded to three Hf)", "HSE06": 0.73, "HISS": 0.86, "r²SCAN": 0.61}], "agreement": {"margin": 0.05, "all methods": {"on_each_member's_sign": {"agree": 4, "disagree": 0}, "on_each_pair's_order": {"agree": 5, "disagree": 0, "too_close_to_tell": 1}}, "HISS against HSE06": {"on_each_member's_sign": {"agree": 4, "disagree": 0}, "on_each_pair's_order": {"agree": 5, "disagree": 0, "too_close_to_tell": 1}, "mean_difference": 0.0825, "mean_absolute_difference_as_percent_of_the_mean_size": 13.0, "mean_absolute_difference_in_changes_between_members_as_percent_of_their_mean_size": 27.0}, "r²SCAN against HSE06": {"on_each_member's_sign": {"agree": 4, "disagree": 0}, "on_each_pair's_order": {"agree": 6, "disagree": 0}, "mean_difference": -0.113, "mean_absolute_difference_as_percent_of_the_mean_size": 17.8, "mean_absolute_difference_in_changes_between_members_as_percent_of_their_mean_size": 15.7}}}, {"quantity": "the reverse barrier, in eV", "methods_and_checks": ["Plane-wave PAW DFT, with waves that fade out about a cutoff of 510 eV and end at 561, the one k-point (¼, ¼, ¼) and 0.01 eV of Gaussian smearing. A learned potential proposed each route, and r²SCAN and HSE06 each relaxed its ends and its elastic band, unless a member's note says otherwise. The other hybrids are single points on HSE06's path, and the other functionals on r²SCAN's. Each member has its own lowest route, so the partner atoms can differ, as well as what the series changes. A route has a start and an end. Each is this route's own local minimum, with the reactants or the products side by side, and their lowest form can lie well under it. Against 10 measured activation energies of H₂'s reaction with dangling bonds and of the H's loss, with zero-point terms, HSE06 was 0.35 eV off on average (16% of their size). That missed our marks, but beat predicting no change between like cases. The others' mean misses were: HISS 0.36 eV (17%), r²SCAN 0.39 eV (18%). At the Si and Ge of a channel, its barriers counted from H₂ in the gas were on average 0.33 eV too low (21%), and its energies to free an H atom 0.48 eV too high (18%). Some of the measured barriers count from H₂ dissolved in the oxide, which could move that first error by 0.1 eV (6%) either way. Those are all in Si, SiGe, SiC or SiO₂, and no other material's, passivant's or step's energy was checked."], "members": [{"member": "at a depth of 0.2 Å (O113, which was bonded to two Hf and one In)", "note": "In HSE06 the program warned that an end may lie above its minimum, which would make the barrier from it too low. In r²SCAN another route's start, with the reactants placed otherwise, lies 0.61 eV under this one's, so the barrier from there is that much higher. In r²SCAN another route's end, with the products placed otherwise, lies 0.23 eV under this one's, so the barrier from there is that much higher. The two paths differ in whether Zn51–O95 and Zn58–O63 change, so some of the functionals' spread may come from that.", "HSE06": 0.35, "HISS": 0.47, "r²SCAN": 0.33}, {"member": "at a depth of 1.0 Å (O210, which was bonded to three Hf)", "note": "In HSE06 and r²SCAN the end's H₂ is stretched, so it is bound to the site and not free. In HSE06 the end lies under 0.03 eV below the top, and so is hardly a minimum. In r²SCAN another route's start, with the reactants placed otherwise, lies 0.10 eV under this one's, so the barrier from there is that much higher. The two paths differ in whether O97–Hf178 changes, so some of the functionals' spread may come from that.", "HSE06": 0.03, "HISS": 0.04, "r²SCAN": 0.04}, {"member": "at a depth of 2.0 Å (O193, which was bonded to three Hf and one Zn)", "HSE06": 0.61, "HISS": 0.69, "r²SCAN": 0.54}, {"member": "at a depth of 5.8 Å (O221, which was bonded to three Hf)", "HSE06": 0.37, "HISS": 0.42, "r²SCAN": 0.37}], "agreement": {"margin": 0.05, "all methods": {"on_each_member's_sign": {"agree": 3, "disagree": 0, "too_close_to_tell": 1}, "on_each_pair's_order": {"agree": 5, "disagree": 0, "too_close_to_tell": 1}}, "HISS against HSE06": {"on_each_member's_sign": {"agree": 3, "disagree": 0, "too_close_to_tell": 1}, "on_each_pair's_order": {"agree": 5, "disagree": 0, "too_close_to_tell": 1}, "mean_difference": 0.065, "mean_absolute_difference_as_percent_of_the_mean_size": 19.1, "mean_absolute_difference_in_changes_between_members_as_percent_of_their_mean_size": 20.5}, "r²SCAN against HSE06": {"on_each_member's_sign": {"agree": 3, "disagree": 0, "too_close_to_tell": 1}, "on_each_pair's_order": {"agree": 5, "disagree": 0, "too_close_to_tell": 1}, "mean_difference": -0.02, "mean_absolute_difference_as_percent_of_the_mean_size": 7.4, "mean_absolute_difference_in_changes_between_members_as_percent_of_their_mean_size": 14.8}}}, {"quantity": "the reaction energy, in eV", "methods_and_checks": ["Plane-wave PAW DFT, with waves that fade out about a cutoff of 510 eV and end at 561, the one k-point (¼, ¼, ¼) and 0.01 eV of Gaussian smearing. A learned potential proposed each route, and r²SCAN and HSE06 each relaxed its ends and its elastic band, unless a member's note says otherwise. The other hybrids are single points on HSE06's path, and the other functionals on r²SCAN's. Each member has its own lowest route, so the partner atoms can differ, as well as what the series changes. A route has a start and an end. Each is this route's own local minimum, with the reactants or the products side by side, and their lowest form can lie well under it. Against 10 measured activation energies of H₂'s reaction with dangling bonds and of the H's loss, with zero-point terms, HSE06 was 0.35 eV off on average (16% of their size). That missed our marks, but beat predicting no change between like cases. The others' mean misses were: HISS 0.36 eV (17%), r²SCAN 0.39 eV (18%). At the Si and Ge of a channel, its barriers counted from H₂ in the gas were on average 0.33 eV too low (21%), and its energies to free an H atom 0.48 eV too high (18%). Some of the measured barriers count from H₂ dissolved in the oxide, which could move that first error by 0.1 eV (6%) either way. Those are all in Si, SiGe, SiC or SiO₂, and no other material's, passivant's or step's energy was checked."], "members": [{"member": "at a depth of 0.2 Å (O113, which was bonded to two Hf and one In)", "note": "In HSE06 the program warned that an end may lie above its minimum, which would make the barrier from it too low. In r²SCAN another route's start, with the reactants placed otherwise, lies 0.61 eV under this one's, so the barrier from there is that much higher. In r²SCAN another route's end, with the products placed otherwise, lies 0.23 eV under this one's, so the barrier from there is that much higher. The two paths differ in whether Zn51–O95 and Zn58–O63 change, so some of the functionals' spread may come from that.", "HSE06": -0.01, "HISS": -0.1, "r²SCAN": -0.03}, {"member": "at a depth of 1.0 Å (O210, which was bonded to three Hf)", "note": "In HSE06 and r²SCAN the end's H₂ is stretched, so it is bound to the site and not free. In HSE06 the end lies under 0.03 eV below the top, and so is hardly a minimum. In r²SCAN another route's start, with the reactants placed otherwise, lies 0.10 eV under this one's, so the barrier from there is that much higher. The two paths differ in whether O97–Hf178 changes, so some of the functionals' spread may come from that.", "HSE06": 0.58, "HISS": 0.7, "r²SCAN": 0.43}, {"member": "at a depth of 2.0 Å (O193, which was bonded to three Hf and one Zn)", "HSE06": 0.23, "HISS": 0.21, "r²SCAN": 0.17}, {"member": "at a depth of 5.8 Å (O221, which was bonded to three Hf)", "HSE06": 0.37, "HISS": 0.43, "r²SCAN": 0.24}], "agreement": {"margin": 0.05, "all methods": {"on_each_member's_sign": {"agree": 3, "disagree": 0, "too_close_to_tell": 1}, "on_each_pair's_order": {"agree": 6, "disagree": 0}}, "HISS against HSE06": {"on_each_member's_sign": {"agree": 3, "disagree": 0, "too_close_to_tell": 1}, "on_each_pair's_order": {"agree": 6, "disagree": 0}, "mean_difference": 0.0175, "mean_absolute_difference_as_percent_of_the_mean_size": 24.4, "mean_absolute_difference_in_changes_between_members_as_percent_of_their_mean_size": 37.2}, "r²SCAN against HSE06": {"on_each_member's_sign": {"agree": 3, "disagree": 0, "too_close_to_tell": 1}, "on_each_pair's_order": {"agree": 6, "disagree": 0}, "mean_difference": -0.09, "mean_absolute_difference_as_percent_of_the_mean_size": 30.3, "mean_absolute_difference_in_changes_between_members_as_percent_of_their_mean_size": 24.1}}}]}